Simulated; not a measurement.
{"formula": "AgHg2AlSe4", "space_group": "I-42m", "property": "Seebeck coefficient against doping and temperature", "of": {"carriers": "electrons"}, "method": {"name": "Boltzmann equation at a constant relaxation time, on r²SCAN's bands with spin–orbit coupling and without rVV10", "program": "The DFT code and BoltzTraP2 26.3.1", "known_error": "In our tests on 18 doped crystals with gaps under 1 eV in r²SCAN, it missed 76 measured coefficients by 24 μV/K in the median, and nine in ten by under 100."}, "notes": ["BoltzTraP2 interpolated the bands from 237 k-points that symmetry leaves distinct, and misses further points near the edges by about 2 meV.", "The undoped values hang on the gap, and the coefficient above all on the assumption that electrons and holes have the same relaxation time. At 300 K they hold only for a perfect crystal, since a real one's defects can outnumber so few carriers.", "Each mass is that of one parabolic band with as many electrons and the same conductivity or Seebeck coefficient. Those are of the electrons alone, and count the undoped crystal's own among them.", "The values without an axis are for grains of all orientations side by side.", "While one sign of carrier conducts, the coefficient depends on how the relaxation time changes with energy, and not on its length. The second set of values has scattering in proportion to the density of states, which in doped crystals missed measurements by more, nearly always falling short, and sometimes had the wrong sign.", "The highest power factor is sought among the dopings of 10¹⁷ to 10²¹ per cm³ that give the coefficient the carriers' own sign, and leave the Fermi level within 0.5 eV of the gap.", "Doping only moves the Fermi level in the static crystal's bands, which is crude at 10²¹ per cm³. Phonon drag and polarons are left out, and whether the crystal can be so doped or so heated isn't calculated.", "The remaining notes are on the crystal's structure and ground state.", "r²SCAN+rVV10 puts Cu's and Ag's filled d levels too high, so such a compound's gap is typically 0.6 to 1.1 eV too narrow, and can close."], "caution": "Some of these results are doubtful; see the notes after them.", "values": {"net_doping_per_cm3": [1e+18, 1e+19, 1e+20, 1e+21], "seebeck_coefficient_microvolt_per_K": {"300 K": [-161, -54, null, null], "600 K": [-237, -105, null, null], "900 K": [-179, -144, null, null]}, "seebeck_coefficient_with_scattering_by_density_of_states_microvolt_per_K": {"300 K": [-105, -16, null, null], "600 K": [-174, -42, null, null], "900 K": [-143, -71, null, null]}, "seebeck_coefficient_by_axis_microvolt_per_K": {"a": {"300 K": [-162, -54, null, null], "600 K": [-238, -105, null, null], "900 K": [-180, -144, null, null]}, "c": {"300 K": [-160, -53, null, null], "600 K": [-236, -104, null, null], "900 K": [-176, -143, null, null]}}, "conductivity_over_relaxation_time_1e18_per_ohm_m_s": {"300 K": [0.35, 2.5, null, null], "600 K": [0.34, 2.4, null, null], "900 K": [0.87, 2.3, null, null]}, "conductivity_over_relaxation_time_by_axis_1e18_per_ohm_m_s": {"a": {"300 K": [0.36, 2.6, null, null], "600 K": [0.34, 2.4, null, null], "900 K": [0.88, 2.3, null, null]}, "c": {"300 K": [0.34, 2.5, null, null], "600 K": [0.33, 2.3, null, null], "900 K": [0.84, 2.2, null, null]}}, "undoped_seebeck_coefficient_microvolt_per_K": {"300 K": -556, "600 K": -262, "900 K": -174}, "undoped_seebeck_coefficient_with_scattering_by_density_of_states_microvolt_per_K": {"300 K": -612, "600 K": -260, "900 K": -155}, "undoped_seebeck_coefficient_by_axis_microvolt_per_K": {"a": {"300 K": -565, "600 K": -265, "900 K": -176}, "c": {"300 K": -538, "600 K": -255, "900 K": -170}}, "undoped_conductivity_over_relaxation_time_1e18_per_ohm_m_s": {"300 K": 0.0008, "600 K": 0.12, "900 K": 0.76}, "undoped_conductivity_over_relaxation_time_by_axis_1e18_per_ohm_m_s": {"a": {"300 K": 0.0008, "600 K": 0.12, "900 K": 0.77}, "c": {"300 K": 0.00079, "600 K": 0.12, "900 K": 0.74}}, "undoped_carriers_of_each_sign_per_cm3": {"300 K": 2000000000000000.0, "600 K": 3.8e+17, "900 K": 2.9e+18}, "fermi_level_above_the_conduction_band_bottom_eV": {"300 K": [0.04, 0.2, null, null], "600 K": [0.0, 0.18, null, null], "900 K": [0.03, 0.15, null, null]}, "conductivity_mass_in_electron_masses": {"300 K": [0.08, 0.11, null, null], "600 K": [0.094, 0.12, null, null], "900 K": [0.11, 0.13, null, null]}, "seebeck_mass_in_electron_masses": {"300 K": [0.068, 0.084, null, null], "600 K": [0.075, 0.088, null, null], "900 K": [0.087, 0.095, null, null]}, "highest_power_factor_over_relaxation_time_1e10_W_per_m_K2_s": {"300 K": 0.94, "600 K": 2.6, "900 K": 5.0}, "doping_at_that_power_factor_per_cm3": {"300 K": 2e+18, "600 K": 6e+18, "900 K": 2e+19}, "seebeck_coefficient_at_that_power_factor_microvolt_per_K": {"300 K": -134, "600 K": -128, "900 K": -110}, "gap_of_these_bands_eV": 0.41}, "structure": {"cell": {"a": 6.065, "c": 11.549}, "sites": [["Ag", "2a", 0, 0, 0], ["Hg", "4d", 0, 0.5, 0.25], ["Al", "2b", 0, 0, 0.5], ["Se", "8i", 0.233, 0.233, 0.3857]], "relaxed_in": "r²SCAN+rVV10", "starting_structure": "a calculated one from the Alexandria database"}, "ground_state": {"method": "r²SCAN+rVV10", "program": "dft", "energy_above_hull_meV_per_atom": 17, "magnetic_order": "none"}, "notes_on_the_results": {"notes": ["The undoped crystal's own electrons and holes change the coefficient by 10 μV/K or more up to 10¹⁸ per cm³ at 600 K and up to 10¹⁸ at 900 K, and the second set's often at heavier doping and lower temperature too. Those values hang on the gap, and on giving electrons and holes the same relaxation time. r²SCAN usually makes a gap too narrow. HSE06 gives these bands a gap of 0.93 eV.", "The bands have a gap of 0.41 eV, against a gap of 0.46 eV without spin–orbit coupling.", "Within 0.3 eV of their bottom, the conduction bands have minima at Γ (one valley).", "A null Seebeck coefficient at one doping is where the Fermi level would lie over 0.5 eV beyond the gap, which wasn't calculated."]}, "run_times": {"this_property": ["r²SCAN single point, 2 runs (8 atoms): 12 s (75 k-points) and 18 s (200 k-points) on 4 vCPUs (AMD EPYC).", "r²SCAN single point with band energies, 4 runs (8 atoms, 5×5×5 k-mesh): from 13 s (bands at 3 k-points) to 31 s (bands at 70 k-points) on 4 vCPUs (AMD EPYC), summing to 72 s.", "r²SCAN+SOC single point with band energies, 4 runs (8 atoms, 5×5×5 k-mesh): from 17 s (bands at 16 k-points) to 63 s (bands at 112 k-points) on 16 vCPUs (AMD EPYC), summing to 2.5 min.", "BoltzTraP2, band interpolation and Boltzmann transport (8 atoms, 12 bands, 237 irreducible k-points): 14 s on 4 vCPUs (AMD EPYC).", "BoltzTraP2, band interpolation and search for valleys (8 atoms, 12 bands, 237 irreducible k-points): 14 s on 4 vCPUs (AMD EPYC).", "Together these used 48 vCPU-minutes."]}}